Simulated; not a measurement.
{"formula": "Y2RhCu2", "space_group": "C2/m", "property": "plasma frequency and Fermi velocity", "method": {"name": "r²SCAN", "program": "The DFT code and BoltzTraP2 26.3.1", "known_error": "In our tests on 28 metals, its plasma frequencies missed the measured ones by 13% in the median and were mostly too high, most of all in the magnets Fe and FeSn, at 1.7 and 2.6 times the measured."}, "notes": ["BoltzTraP2 interpolated the bands from 2225 irreducible k-points. The sums over the Fermi surface are at 300 K, without spin–orbit coupling. The plasma frequency is Drude's, unscreened. All electrons are taken to have one mean free path λ, which isn't calculated. Correlations that make electrons heavier are left out."], "values": {"plasma_frequency_eV": 3.35, "rms_fermi_velocity_1e5_m_per_s": 4.08, "resistivity_times_mean_free_path_1e-16_ohm_m2": 19.0, "lowest_plasma_frequency_eV": 2.78, "highest_plasma_frequency_eV": 3.88, "resistivity_times_mean_free_path_along_best_axis_1e-16_ohm_m2": 14.0, "resistivity_times_mean_free_path_along_worst_axis_1e-16_ohm_m2": 26.1}, "structure": {"cell": {"a": 9.956, "b": 3.987, "c": 10.791, "beta": 113.55}, "sites": [["Y", "4i", 0.0166, 0, 0.3419], ["Y", "4i", 0.1966, 0, 0.1221], ["Rh", "4i", 0.2861, 0, 0.6765], ["Cu", "4i", 0.3599, 0, 0.4488], ["Cu", "4i", 0.48, 0, 0.1068]], "relaxed_in": "r²SCAN", "starting_structure": "a calculated one from the Alexandria database"}, "ground_state": {"method": "r²SCAN", "program": "dft", "energy_above_hull_meV_per_atom": 60, "magnetic_order": "none"}, "notes_on_the_results": {"notes": ["The plasma frequency is 3.88 eV along b, 3.29 at 2° from the normal to the ab plane and 2.78 at 2° from a, with a root mean square of 3.35. On their own k-mesh, these sums have 0.51 states per eV and atom at the Fermi level.", "The resistivity times λ is 14.0 × 10⁻¹⁶ Ω m² along b, 20.8 at 8° from the normal to the ab plane and 26.1 at 8° from a, with a harmonic mean of 19.0."]}, "run_times": {"this_property": ["r²SCAN single point with band energies, 9 runs (10 atoms, 240 k-points): from 9 s (bands at 111 k-points) to 28 s (bands at 742 k-points) on 16 vCPUs, summing to 3.1 min.", "BoltzTraP2, band interpolation and Boltzmann transport, 4 runs (10 atoms, 7 bands): from 4 s (111 irreducible k-points) to 24 s (2,225 irreducible k-points) on 4 vCPUs (Intel Xeon), summing to 37 s.", "Together these used 53 vCPU-minutes."]}}